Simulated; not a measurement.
{"formula": "LaZn2", "space_group": "Imma", "property": "surface energy and work function", "of": {"face": "(1 1 0)", "termination": "Zn, with La at 0.74 Å beneath it as cut"}, "method": {"name": "r²SCAN on a slab", "program": "dft", "known_error": "In our r²SCAN tests, work functions were 0.2 eV too low on average and up to 0.7 (37 faces of 16 crystals), and five elements' mean surface energies within 21% of measurement; compounds' are untested."}, "notes": ["The surface stress is rough: in our test on one face of a metal, it went from 0.8 to 1.9 N/m with the mesh and the thickness.", "The slab is bare and stoichiometric. A learned potential (PET-OMat) chose its cut and starting positions, from which r²SCAN relaxed it. A reconstruction may have been missed, and no other thickness was tried."], "caution": "The crystal's structure or ground state is in some doubt; see the notes after the results.", "structure": {"cell": {"a": 4.67, "b": 7.611, "c": 7.466}, "sites": [["La", "4e", 0, 0.25, 0.0425], ["Zn", "8h", 0, 0.0632, 0.6636]], "relaxed_in": "r²SCAN", "starting_structure": "a calculated one from the Materials Project", "slab": {"atoms": 24, "thickness_A": 15.9, "surface_cell": {"a": 5.82, "b": 5.82, "gamma": 100.2}}}, "values": {"surface_energy_J_per_m2": 1.11, "work_function_eV": 3.13, "tensile_surface_stress_averaged_over_directions_N_per_m": 0.8, "outer_atoms_move_out_from_slab_middle_A": {"Zn": -0.31}}, "ground_state": {"method": "r²SCAN", "program": "dft", "energy_above_hull_meV_per_atom": 0, "magnetic_order": "none"}, "notes_on_the_results": {"notes": ["The cut breaks 30.0 La–Zn (3.14 to 3.46 Å), 9.0 Zn–Zn (2.63 to 2.67 Å) and 6.0 La–La (3.86 to 3.88 Å) bonds per nm², for the two new faces together.", "The remaining notes are on the crystal's structure and ground state.", "Learned potentials relaxed some other structures of this formula and put them higher, and DFT didn't calculate them, so one may still be lower."]}, "run_times": {"this_property": ["The learned potential PET-OMat, first guess at the structure, which DFT may not use (6 atoms): 9 s on 4 vCPUs (Intel Xeon).", "The learned potential PET-OMat, screening and relaxations of candidate slabs, 3 runs (at most 112 atoms): from 30 s (1 face) to 2.6 min (12 faces) on 16 vCPUs, summing to 3.8 min.", "r²SCAN relaxation in a fixed cell, 4 runs (cell with vacuum): from 27 s (18 atoms, 64 k-points, 5 steps) to 3.4 min (48 atoms, 28 k-points, 4 steps) on 16 vCPUs (AMD EPYC), summing to 6.2 min.", "r²SCAN single point, 8 runs: from 12 s (6 atoms, 1,700 k-points) to 4.8 min (48 atoms, 50 k-points, cell with vacuum) on 16 vCPUs (AMD EPYC), summing to 9.9 min.", "Together these used 5.3 vCPU-hours.", "These runs were for 4 cuts of its faces together."]}}